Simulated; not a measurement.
{"formula": "Y4PtTe2Se", "space_group": "P2/m", "property": "Bader charges", "method": {"name": "r²SCAN+rVV10, with Bader's analysis of the density", "program": "our DFT code", "known_error": "In our tests on over 100 crystals, our DFT code's and VASP's mean charges of an element differed by 0.01 e in the median, and by about 0.3 e at most, in perchlorates, where our DFT code's match a calculation with all the electrons."}, "notes": ["Sites are numbered by element in the order of the structure's list, and are given only where an element's atoms differ by 0.05 e or more.", "A Bader charge is not an oxidation state: in a salt it's usually smaller, and in an alloy it also counts how the atoms share the space.", "Our own script averages the atoms' charges, and gives any maximum of the density on a bond between two like atoms of a non-metal or metalloid to those atoms.", "Electrons between the atoms, as in an electride, count as an atom's unless the density has a maximum there.", "The values leave out spin–orbit coupling."], "structure": {"cell": {"a": 7.388, "b": 4.123, "c": 7.46, "beta": 108.86}, "sites": [["Y", "2m", 0.2508, 0, 0.7769], ["Y", "2n", 0.2216, 0.5, 0.2109], ["Pt", "1a", 0, 0, 0], ["Te", "1f", 0, 0.5, 0.5], ["Te", "1g", 0.5, 0, 0.5], ["Se", "1e", 0.5, 0.5, 0]], "relaxed_in": "r²SCAN+rVV10", "starting_structure": "a calculated one from the Alexandria database"}, "values": {"mean_charges_e": {"Y": 1.74, "Pt": -2.53, "Te": -1.43, "Se": -1.57}, "charges_of_unlike_sites_e": {"Te1": -1.46, "Te2": -1.4}, "mean_basin_volumes_Å3": {"Y": 16.2, "Pt": 36.7, "Te": 40.4, "Se": 32.5}}, "ground_state": {"method": "r²SCAN+rVV10", "program": "our DFT code", "energy_above_hull_meV_per_atom": 27, "magnetic_order": "none"}, "run_times": {"this_property": ["Our DFT code, r²SCAN+rVV10 single point with Bader charges (8 atoms, 384 k-points): 16 s on 16 vCPUs (AMD EPYC)."]}}